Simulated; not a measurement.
{"formula": "CaPdIn", "space_group": "Pnma", "property": "electric field gradients and quadrupole couplings", "method": {"name": "r²SCAN", "program": "dft", "known_error": "In our tests on 74 crystals, 83 quadrupole couplings of various elements lay typically 10% from the measured ones, and within 25% four times in five, though small ones can be far off."}, "notes": ["The gradients are for atoms at rest. Vzz is the tensor's principal value of largest size. A coupling is the size of eQVzz/h, for the isotope's tabulated quadrupole moment Q (Stone, IAEA, INDC(NDS)-0833, 2021).", "Spin–orbit coupling is left out, which can move the gradients at and beside In. In our tests it moved some heavy elements' by next to nothing, and Bi's in Bi₂Se₃ by over half."], "caution": "Some of these results are doubtful; see the notes after them.", "structure": {"cell": {"a": 7.314, "b": 4.393, "c": 8.45}, "sites": [["Ca", "4c", 0.0325, 0.25, 0.1785], ["Pd", "4c", 0.2696, 0.25, 0.8734], ["In", "4c", 0.1471, 0.25, 0.5622]], "relaxed_in": "r²SCAN", "starting_structure": "a calculated one from the Materials Project"}, "values": {"sites": {"Ca": {"Vzz_1e21_V_per_m2": 1.43, "asymmetry": 0.04, "isotope": "43Ca", "quadrupole_coupling_size_MHz": 1.42, "highest_NQR_line_MHz": 0.303}, "Pd": {"Vzz_1e21_V_per_m2": null}, "In": {"Vzz_1e21_V_per_m2": -8.37, "asymmetry": 0.11, "Vzz_axis": "at 32° to its shortest bond (to Pd)", "isotope": "115In", "quadrupole_coupling_size_MHz": 156, "highest_NQR_line_MHz": 26.0}}}, "ground_state": {"method": "r²SCAN", "program": "dft", "energy_above_hull_meV_per_atom": 0, "magnetic_order": "none"}, "notes_on_the_results": {"notes": ["In 10²¹ V/m², Vzz comes out as +7.02 (asymmetry 0.68) at Pd. That isn't given as a value, since it's what is left of large parts that cancel, on which our codes have disagreed.", "By Löwdin's projections, In's p orbital along the axis of Vzz holds 0.88 electrons, and the two across it 0.73 each on average. These counts move charge from anions to cations, so they compare only between sites with like neighbours, and to about 0.03 electron. So small an imbalance says little about the gradient.", "At Ca, a coarser mesh of k-points may change the gradient by up to a quarter, or by 0.04 × 10²¹ V/m² where it is small."]}, "run_times": {"this_property": ["r²SCAN single point with electric field gradients (12 atoms, 720 k-points): 10 s on 16 vCPUs (AMD EPYC).", "r²SCAN single point with electric field gradients (12 atoms, 320 k-points): 16 s on 4 vCPUs (AMD EPYC).", "r²SCAN single point (12 atoms, 320 k-points): 35 s on 4 vCPUs (AMD EPYC).", "Together these used 6.1 vCPU-minutes."]}}